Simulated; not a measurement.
{"formula": "Ti2MnCu", "space_group": "P4/mmm", "property": "magnetic ground state among collinear orders", "method": {"name": "r²SCAN", "program": "dft", "known_error": "On metals of V to Ni other than oxides and halides in our tests, it told rightly whether a magnet has a net moment or is an antiferromagnet in 82 of 96, made strong magnets' net moments 14% too large on average, and gave moments to 13 of 22 that have no magnetic order. Its competing phases and elements may have used any of our builds. Put on one zero, their energies agreed within 0.13 meV per atom in nine of ten, but about one magnetic run in fifty ended in another state."}, "notes": ["The moments are spins alone, and a site's is that within a sphere whose radius is about 0.4 of its atom's shortest bond.", "Moments that are too large can reverse the polarisation's sign, as they do in iron.", "In our tests r²SCAN made most magnetic metals' net moments too large, a few by over half. A weak moment can be several times too large, and even a large one may not be real."], "caution": "Some of these results are doubtful; see the notes after them.", "structure": {"cell": {"a": 4.316, "c": 3.088}, "sites": [["Ti", "2e", 0, 0.5, 0.5], ["Mn", "1a", 0, 0, 0], ["Cu", "1c", 0.5, 0.5, 0]], "relaxed_in": "r²SCAN", "starting_structure": "a calculated one from the Alexandria database"}, "values": {"magnetic_order": "ferrimagnetic", "kind_of_order_is_decided_in_this_method": true, "net_moment_μB_per_formula_unit": 0.13, "magnetisation_T": 0.025, "site_moments_μB": {"Ti": -0.88, "Mn": 2.62, "Cu": -0.09}, "spin_polarisation_at_fermi_level_percent": -46, "list_of_orders": [{"order": "parallel spins on Mn with Ti opposed", "energy_meV_per_magnetic_atom": 0}, {"order": "spins opposed in all of the Mn–Ti pairs at 2.65 Å, none of the Mn–Mn pairs at 3.09 Å and 1/5 of the Ti–Ti pairs at 4.31 Å (0.8 μB on only 3/4 of the Ti and 1.8 μB on Mn)", "energy_meV_per_magnetic_atom": 74}, {"order": "spins opposed in all of the Mn–Ti pairs at 2.65 Å, half of the Mn–Mn pairs at 3.09 Å and none of the Ti–Ti pairs at 4.31 Å (0.1 μB on Ti and 0.2 μB on Mn)", "energy_meV_per_magnetic_atom": 126}]}, "ground_state": {"method": "r²SCAN", "program": "dft", "energy_above_hull_meV_per_atom": 71}, "notes_on_the_results": {"notes": ["By their coarse meshes of k-points, the list's energies can be several meV off.", "The polarisation is averaged over about 0.1 eV, and is negative since it favours the minority spin.", "Another structure of this formula, one from OQMD in space group P4/mmm too but with its atoms arranged differently, lies 56 meV per atom below the crystal.", "This is the lowest state found from 16 collinear starts. The list's distances and energies, per Mn, are from rougher runs with fewer k-points, on the structure relaxed from parallel spins. With the two compared states relaxed and with the full k-points, the best other state whose large spins aren't parallel, which has no moments, lies 18.0 meV per Mn higher. The list leaves out the state without moments, which lies at +126."]}}